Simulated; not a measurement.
{"formula": "LaAuOTe", "space_group": "Cmme", "property": "refractive index and optical absorption", "method": {"name": "r²SCAN by independent particles, moved to HSE06's gap, without excitons, local fields, phonons or spin–orbit coupling", "program": "dft", "known_error": "In our tests on 54 crystals with direct gaps over 1.2 eV, it missed the refractive index measured below the gap by 3% on average, while Abbe numbers were about a quarter too high, and absorption near the edge was often only half the measured."}, "notes": ["If p, d or f levels of Au and Te form a band edge, spin–orbit coupling mixes them, which can brighten a weak or forbidden transition, though not one that parity forbids, and can shrink the spread between polarisations. r²SCAN misplaces the f levels of La, so the transitions from or to them are unreliable.", "The onsets share the error of HSE06's gap. In our tests on 150 semiconductors to which it gave 1 to 4 eV, HSE06 missed the measured gap by 0.3 eV on average, and was up to about 1 eV too narrow in ionic ones.", "Coordinates of k are in the reciprocal axes of the conventional cell.", "The remaining notes are on the crystal's structure and ground state.", "With spin–orbit coupling a gap in r²SCAN is usually too narrow, so it needn't be nearer the real one than the gap without."], "caution": "Some of these results are doubtful; see the notes after them.", "structure": {"cell": {"a": 5.969, "b": 6.017, "c": 10.331}, "sites": [["La", "4g", 0, 0.25, 0.3872], ["Au", "4e", 0.25, 0.25, 0], ["O", "4b", 0.25, 0, 0.5], ["Te", "4g", 0, 0.25, 0.7881]], "relaxed_in": "r²SCAN", "starting_structure": "a calculated one from the Open Quantum Materials Database"}, "values": {"refractive_index_at_long_wavelengths": 2.87, "electronic_permittivity": 8.26, "refractive_index_at_589_nm": 3.3, "refractive_index_at_589_nm_by_polarisation": {"along a": 3.47, "along b": 3.24, "along c": 3.19}, "birefringence_at_long_wavelengths": 0.117, "birefringence_at_589_nm": 0.281, "abbe_number": null, "onset_of_direct_absorption_at_1_per_μm_eV": 2.19, "onset_above_band_gap_eV": 1.02, "onset_of_direct_absorption_at_10_per_μm_eV": 2.68, "direct_absorption_at_589_nm_per_μm": 0.58, "efficiency_of_an_ideal_solar_cell_0.5_μm_thick_by_direct_absorption_percent": 10.4}, "ground_state": {"method": "r²SCAN", "program": "dft", "energy_above_hull_meV_per_atom": 51, "magnetic_order": "none"}, "notes_on_the_results": {"notes": ["Every transition is moved up by 0.53 eV, which makes the least direct gap 1.83 eV, as in HSE06. The band gap in HSE06 is 1.17 eV, and without phonons nothing is absorbed between the two.", "The transition across r²SCAN's least direct gap, at a point near k = (0.82, 0, 0), is weak: its Kane energy 2|p|²/m is 0.11 eV, as a mean over polarisations (0.00 along a, 0.00 along b and 0.34 along c). The first transition at that point whose mean Kane energy is 1 eV or more lies 1.11 eV higher.", "Direct absorption that is under 1 per μm, but can still matter in a thick piece, begins at the least direct gap of 1.83 eV.", "Some polarisation reaches 1 per μm at 1.91 eV, and at 2.51 eV all of them do, a spread of 0.59 eV. By axis, it is first reached at 2.18 eV along a, 2.51 eV along b and 1.91 eV along c.", "Up to 9 eV, the mean ε₂, smoothed, has peaks of 7.1 at 3.1 eV, 18 at 4.2 eV and 7.2 at 6.6 eV.", "Light of 589 nm lies above the direct gap, so the index there is the real part of a complex one, which we haven't tested and which can change fast with the wavelength. The mean index rises by 0.4426 from 656 to 486 nm, for an Abbe number of 5.2, which doesn't count, since the crystal absorbs at or near those wavelengths.", "Sunlight (AM1.5G) offers 41.7 mA/cm² above the band gap of 1.17 eV, of which a film 500 nm thick on a mirror, with no reflection at its front, absorbs 13.4 by direct transitions. With only the radiative loss of a perfect absorber with that gap, a film's efficiency would be 10.4%. With so indirect a gap a real film also absorbs with a phonon's help, as silicon does, and could be far more efficient.", "Spin–orbit coupling, which is left out, narrows the least direct gap by 0.16 eV, and may move the onsets by as much. The absorption at 589 nm could then be much stronger.", "The remaining notes are on the crystal's structure and ground state.", "Without spin–orbit coupling, a narrow gap in r²SCAN of a compound of Sb, Te, Hg or Tl can be too wide as well as too narrow."]}, "run_times": {"this_property": ["HSE06 single point with band energies (8 atoms, 147 k-points, bands at 4 k-points): 33 s on 16 vCPUs (AMD EPYC).", "r²SCAN single point with independent-particle optics, 2 runs (8 atoms, 180 k-points): 19 s (1 k-point for the optics, 37 empty bands) and 4.9 min (59 empty bands) on 4 vCPUs (AMD EPYC).", "Together these used 30 vCPU-minutes."]}}